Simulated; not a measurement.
{"formula": "VN", "space_group": "Fm-3m", "property": "relaxed structure and ground state", "method": {"name": "PBEsol", "program": "dft", "in_general": "The crystal is relaxed with density functional theory in a plane-wave PAW code, using PBEsol, a GGA functional, with spin. DFT starts from a learned potential's guess (PET-MAD or PET-OMat) where that lies near the starting structure, and from the starting structure too where the guess goes far. A few collinear magnetic orders are tried wherever a moment survives, and the relaxation keeps the starting symmetry unless such an order lowers it. All this is at 0 K, for perfectly ordered crystals, without zero-point energy, spin–orbit coupling, a Hubbard U or long-range dispersion forces."}, "structure": {"cell": {"a": 4.073}, "sites": [["V", "4a", 0, 0, 0], ["N", "4b", 0.5, 0.5, 0.5]], "relaxed_in": "PBEsol", "starting_structure": "a measured one from the Crystallography Open Database", "before_relaxation": {"space_group": "Fm-3m", "cell": {"a": 4.133}, "sites": [["V", "4a", 0, 0, 0], ["N", "4b", 0.5, 0.5, 0.5]]}}, "values": {"volume_Å3_per_atom": 8.45, "density_g_per_cm3": 6.39, "formation_energy_eV_per_atom": -1.166, "band_gap_eV": 0.0, "magnetic_order": "none"}, "measured": ["Measured at an unlisted temperature: a = 4.133 Å (Sharygin et al., Minerals, 2020; COD 1557477). The relaxed volume is 4.3% smaller."], "notes_on_the_results": {"notes": ["Relaxed VN: space group Fm-3m, 2 atoms in the primitive cell, 8.45 Å³ per atom, 6.39 g/cm³", "Neighbours: V has 6 N at 2.04 Å and 12 V at 2.88 Å [VN₆ octahedron]. N has 6 V at 2.04 Å.", "Formation energy: −1.166 eV per atom, from bcc V (space group Im-3m) and N₂ molecules.", "Magnetism: no moments. No lower state came from starting with parallel or opposed spins. The first, coarse run had moments, which died in the relaxation.", "Band gap (PBEsol): none, so it is a metal. The density of states at the Fermi level, averaged over about 0.1 eV, is 0.82 per eV per atom."]}, "run_times": {"this_calculation": ["PBEsol single point, 8 runs: from 1 s (2 atoms, 8×8×8 k-mesh, spin-polarised) to 9 s (4 atoms, 1,728 k-points, spin-polarised, light settings) on 4 vCPUs (Intel Xeon), summing to 23 s.", "PBEsol relaxation, 3 runs (2 atoms, 4 steps): from 7 s (23×23×23 k-mesh) to 9 s (17×17×17 k-mesh, spin-polarised) on 4 vCPUs (Intel Xeon), summing to 25 s.", "PBEsol single point with band energies (2 atoms, 14×14×14 k-mesh, bands at 376 k-points): 2 s on 4 vCPUs (Intel Xeon).", "Together these used 3.3 vCPU-minutes."]}}